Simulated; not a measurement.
{"formula": "YTaO4", "space_group": "I4_1/a", "property": "point defect", "of": {"defect": "interstitial H"}, "method": {"name": "HSE06 supercell at one k-point, with the atoms held where r²SCAN left them after a search in PBEsol, and corrected for its size", "program": "VASP 6.6.1, with our DFT code for the band gap and the permittivities, and pydefect 0.10.1 for the correction", "known_error": "Hydrogen's levels were 0.09 eV from measured ones on average in eight semiconductors, though in wide gaps it came out deep where a shallow state is also seen."}, "notes": ["Charges from +1 to −1 were calculated, in a supercell of 60 atoms whose images lie 9.9 Å apart. There, at one mean-value k-point, away from Γ, VASP relaxed ten defect structures with PBEsol, and then, with r²SCAN, the best at each charge that the defect held. A relaxation stops, often at its first step in the second functional, once it is predicted to gain under 4 meV more in the first or 8 meV in the second, and that gain is counted. One that runs out of steps may have up to 50 meV left. The size correction (after Kumagai and Oba) uses a static permittivity of 15 to 21 by axis.", "Only its likeliest places were calculated, so a lower one may have been missed. Only the nearest neighbours are listed, so longer bonds may be left out.", "In such a compound of Ta, HSE06's gap may be too wide as well as too narrow, and the levels' depths err with it.", "The remaining notes are on the crystal's structure and ground state.", "In a wide-gap oxide of Ti, V, Nb, Ta, Mo or W, the gap in r²SCAN is typically 0 to 15% below the measured edge of absorption, by our tests."], "caution": "The crystal's structure or ground state is in some doubt; see the notes after the results.", "values": {"host_band_gap_eV": 6.06, "stable_charges": [1, -1], "transition_levels": [{"charges": "+1/-1", "above_valence_band_eV": 4.12, "below_conduction_band_eV": 1.93}]}, "structure": {"origin_choice": 2, "cell": {"a": 5.198, "c": 10.96}, "sites": [["Y", "4a", 0, 0.25, 0.125], ["Ta", "4b", 0, 0.25, 0.625], ["O", "16f", 0.1793, 0.0015, 0.7156]], "relaxed_in": "r²SCAN", "starting_structure": "a guess, made by putting other elements into another crystal's structure, and relaxing or resizing it with learned potentials"}, "ground_state": {"method": "r²SCAN", "program": "our DFT code", "energy_above_hull_meV_per_atom": 15, "magnetic_order": "none"}, "notes_on_the_results": {"notes": ["VASP then ran HSE06 on three of the defect's structures and on the perfect cell, with the atoms held. Those are the states that were stable in r²SCAN or might become so, and the hybrid hasn't tested any other charge. The valence-band top is the perfect cell's highest level, moved by r²SCAN's step from its k-point to the true top, and the gap of 6.1 eV is HSE06's by our DFT code. These values leave out spin–orbit coupling, which narrows the ground state's gap by 0.02 eV.", "As the Fermi level rises through the gap, the defect's charge goes from +1 to −1. (+1/−1) lies 4.12 eV above the valence-band top and 1.93 eV below the conduction-band bottom. It takes more than one electron at once (negative U), and there the charge 0 lies 0.90 eV higher.", "Counting from the valence-band top, the study from r²SCAN's energies, in the same gap, has (+1/−1) at 4.03 eV.", "At a charge of +1, it has 1 O at 1.00 Å. At a charge of −1, it has 1 Ta at 1.86 Å, 2 O at 2.16 to 2.20 Å and 1 Y at 2.32 Å.", "The remaining notes are on the crystal's structure and ground state.", "The crystal lies 15 meV per atom above another structure of this formula, a measured one (COD 1535553) in space group P2/c."]}, "run_times": {"this_property": ["Our DFT code, r²SCAN single point (12 atoms, 75 k-points): 7 s on 4 vCPUs (Intel Xeon).", "Our DFT code, HSE06 single point with band energies (12 atoms, 32 k-points, bands at 4 k-points): 28 s on 16 vCPUs (Intel Xeon).", "Our DFT code, r²SCAN single point with band energies (12 atoms, 128 k-points, bands at 4 k-points): 9 s on 4 vCPUs (Intel Xeon).", "Our DFT code, r²SCAN DFPT Γ-point phonons, permittivity and Born charges with their ground state (12 atoms, 75 k-points, further k-points of its own for the field's response): 15 s on 16 vCPUs (AMD EPYC).", "pydefect, finite-size charge corrections, 12 runs: 2 to 5 s each on 4 vCPUs (Intel Xeon), summing to 33 s.", "Its runs, timed or not, include those on the perfect crystal, and the semilocal search for the defect's structures."]}}